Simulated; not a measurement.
{"formula": "FrBiSe2", "space_group": "R-3m", "property": "orbital make-up of the electronic states", "method": {"name": "r²SCAN+rVV10, with Löwdin's projections of the states", "program": "our DFT code", "known_error": "In our tests on 61 crystals, our DFT code and VASP agreed within 0.05 eV on a centre and 1 point on a share nine times in ten, but another choice of orbitals often changes a share by 10 to 60% of itself, and typically moves a centre by 0.1 eV, or by 0.3 for an early metal's d and 0.7 for a metal's p."}, "notes": ["Our DFT code projects the states on free atoms' orbitals, made orthogonal by Löwdin's method, and our own script averages over energy, so counts and shares are approximate.", "A shell's centre is the mean energy of the middle 80% of its filled states, over all its element's atoms, and its marks are the means around their 10% and 90% points. Its count includes its share of the bonds, so a formally empty shell has one too.", "Energies are from the valence-band top, and states are counted down to −17 eV. A shell may have gaps between its marks, so its centre is a mean and needn't be a level. Weight in a distant band can pull a mark far out, and the centre too.", "The shares of the highest filled and the lowest empty state are means over any states that are degenerate with them. Those within 0.3 eV can differ, since a flatter band nearby can outweigh that state.", "The rest of the states lies in shells that aren't named, such as most elements' outer s, or in no orbital, as between the atoms. Most metals' empty p shells aren't projected on, so their neighbours' counts and shares take in part of that weight.", "These states are calculated without spin–orbit coupling, which would split Bi 6p and Se 4p.", "The remaining notes are on the crystal's structure and ground state.", "Rough estimates, from structures that learned potentials relaxed, put some other structures of this formula higher, and DFT didn't calculate them.", "Nearly all the compounds of Fr from which the hull is built are copies of like elements' compounds, so a missing competing phase is likelier than usual.", "Without spin–orbit coupling, the gap in r²SCAN+rVV10 of a compound of Pb, Bi or Po can be far wider than the real one, as it is in PbTe and Bi₂Te₃.", "With spin–orbit coupling a gap in r²SCAN+rVV10 is usually too narrow, so it needn't be nearer the real one than the gap without."], "values": {"filled_shells": {"Bi 6s": {"electrons_per_atom": 2.0, "centre_eV": -9.72, "lower_mark_eV": -12.8, "upper_mark_eV": -3.2}, "Bi 6p": {"electrons_per_atom": 2.3, "centre_eV": null, "lower_mark_eV": null, "upper_mark_eV": -1.8}, "Se 4p": {"electrons_per_atom": 4.8, "centre_eV": -1.46, "lower_mark_eV": -3.9, "upper_mark_eV": -0.3}}, "shares_within_0.3_eV_of_the_valence_band_top_percent": {"Se 4p": 85, "Bi 6s": 11, "the rest": 4}, "shares_within_0.3_eV_of_the_conduction_band_bottom_percent": {"Bi 6p": 66, "Se 4p": 9, "the rest": 25}, "shares_of_the_highest_filled_state_percent": {"Se 4p": 85, "Bi 6s": 11, "the rest": 3}, "shares_of_the_lowest_empty_state_percent": {"Bi 6p": 69, "Se 4p": 1, "the rest": 30}}, "structure": {"cell": {"a": 4.316, "c": 25.538}, "sites": [["Fr", "3a", 0, 0, 0], ["Bi", "3b", 0, 0, 0.5], ["Se", "6c", 0, 0, 0.2301]], "relaxed_in": "r²SCAN+rVV10", "starting_structure": "a guess, made by putting other elements into another crystal's structure, with its cell estimated from like compounds, by learned potentials and a fit to DFT's volumes"}, "ground_state": {"method": "r²SCAN+rVV10", "program": "our DFT code", "energy_above_hull_meV_per_atom": 0, "magnetic_order": "none"}, "notes_on_the_results": {"notes": ["Part of Bi 6p lies far down, among the s bands, which pull its lower mark down to −9.9 eV, and can pull its centre too, which comes out at −3.25 eV, so neither is given as a value."]}, "run_times": {"this_property": ["Our DFT code, r²SCAN+rVV10 single point with density of states (4 atoms, 7×7×7 k-mesh, 15×15×15 k-mesh for the density of states): 21 s on 16 vCPUs (Intel Xeon)."]}}